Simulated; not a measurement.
{"formula": "W2FePt", "space_group": "I4/mmm", "property": "optical response and colour of a metal", "method": {"name": "r²SCAN", "program": "dft", "known_error": "In our tests on 21 metals, its reflectance near 633 nm missed the measured one by 4 percentage points in the median, but by 19 to 28 in copper, TiN and AuAl₂, and in an earlier test by 38 in VN."}, "notes": ["The spectrum is that of independent particles, without local fields or spin–orbit coupling. The free electrons' damping isn't calculated, but taken as 0.1 eV. The transitions between bands are smeared by 0.1 eV, and their lifetimes, which would smooth peaks and dips, are left out.", "A reflectance is a flat surface's at normal incidence, and the colour is that of its mirror reflection in daylight. They and ε are means over polarisations. The film is free-standing and has that mean ε, and the sunlight is AM1.5G. The sphere is far smaller than the wavelength, and a value for a range is a mean over photon energy.", "These are the figures of the magnetic order that is given, and can change much with that order. The plasma energy and colour can be far off if the moments are false.", "The lowest plasmon is taken as the first energy at which ε₁ rises through zero with an ε₂ under 2, or under 5 if that zero is sharp. The strongest peak of energy loss can lie far higher. Over 8 eV ε₁ often grazes zero, so the plasmon can be many eV wide, and another zero could have counted. Its energy hasn't been tested against measurement.", "The remaining notes are on the crystal's structure and ground state.", "r²SCAN puts the magnetic metals Cr, Fe and Co too low in energy beside many of their compounds, so one that has been made can seem unstable, most of all where that element is among its competing phases.", "r²SCAN can give a metal moments that are too large, or that the real one lacks, and can choose the wrong order."], "values": {"unscreened_plasma_energy_of_free_electrons_eV": 4.88, "least_unscreened_plasma_energy_over_polarisations_eV": 3.27, "polarisation_of_plasmon_and_onset": "across c", "lowest_plasmon_eV": 15.06, "interband_onset_eV": null, "reflectance_percent": {"450 nm": 59, "550 nm": 59, "633 nm": 63, "650 nm": 64}, "permittivity_at_633_nm": {"ε1": -5.7, "ε2": 29}, "interband_ε2": {"0.5 eV": 91, "0.75 eV": 53, "1 eV": 58, "1.25 eV": 52, "1.5 eV": 43, "2 eV": 28, "3 eV": 21, "5 eV": 12}, "plasmonic_quality_−ε1/ε2_at_633_nm": 0.2, "colour_CIELAB": {"L*": 82, "a*": 2, "b*": 1, "C*": 3}, "sunlight_absorbed_by_an_opaque_piece_percent": 35, "daylight_through_a_10_nm_film_percent": 16, "width_of_hyperbolic_range_eV": 0.0, "absorption_of_a_small_sphere_in_water_um2_per_um3": {"400 to 700 nm": 11, "700 to 1350 nm": 3.1}, "mean_interband_ε2_from_800_to_2500_nm": 55}, "structure": {"cell": {"a": 3.77, "c": 8.207}, "sites": [["W", "4d", 0, 0.5, 0.25], ["Fe", "2a", 0, 0, 0], ["Pt", "2b", 0, 0, 0.5]], "relaxed_in": "r²SCAN", "starting_structure": "a calculated one from the Alexandria database"}, "ground_state": {"method": "r²SCAN", "program": "dft", "energy_above_hull_meV_per_atom": 169, "magnetic_order": "antiferromagnetic"}, "notes_on_the_results": {"notes": ["The free electrons' plasma energy is 4.88 eV (5.5 across c and 3.3 along c). The plasmon is given for light polarised across c, where the crystal conducts best. With the transitions between bands, the lowest plasmon lies at 15.06 eV, where that polarisation's ε₁ rises through zero and ε₂, with the free electrons' part, is 1.9.", "For light polarised across c, the ε₂ of the transitions between bands is already over 1 at 0.3 eV, the lowest energy that is looked at, so no onset is given. A clear window, in which it stays under 1 just above the plasmon, is looked for only where the plasmon lies under 5 eV.", "At 633 nm, depending on the polarisation, it reflects 65% across c and 60% along c, a contrast of 5 points.", "The absorption of a small sphere of it in water has no strong, clear peak between 0.5 and 5 eV, but rises to 43 μm² per μm³ by 5 eV. The sphere's plasmon needs ε₁ near −3.5 and a small ε₂.", "From 3.36 eV to 4.45 eV, ε₁ is negative for one polarisation and positive for another, and that is the widest of several such stretches. But to count as hyperbolic it has to be larger in size than ε₂ in both, and no such range is 0.05 eV wide. Within that stretch it comes nearest at 4.04 eV, where ε is −5.6 + 17i across c and 1.7 + 15i along c."]}, "run_times": {"this_property": ["r²SCAN single point with independent-particle optics (8 atoms, 726 k-points, 363-point k-mesh for the optics, 141 bands, k·p interpolation between the k-points, spin-polarised): 4.0 min on 4 vCPUs (Intel Xeon)."]}}